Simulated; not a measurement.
{"material": "amorphous Al₅₄Hf₂₅La₂₁ oxide", "family": "amorphous high-κ oxides", "design": {"base": "Al", "second": "Hf", "second_percent": 25, "third": "La", "third_percent": 21, "fourth": null, "fourth_percent": 0, "nitrogen": 0}, "nominal_atomic_percent": {"Al": 20.57, "Hf": 9.52, "La": 8.0, "O": 61.9}, "method": "One cell of this glass, which learned potentials quenched from the melt and DFT then relaxed. One cell's values scatter about the glass's. Springs kept the hot anions from pairing. So fast a quench leaves more disorder than a real glass has, and the composition may really crystallise or unmix. VASP then calculated the cells in r²SCAN+rVV10 at one k-point, without spin. A cell counts as relaxed if no force is over 0.15 eV/Å. A learned potential proposes how the ions follow a strain or a field, and directions in which it slides are pinned. That can leave one cell's modulus a fifth too high. The moduli are Voigt's averages, an upper bound. Neighbours are counted within 1.32 times the cation's usual distance to its three nearest anions, and their means are over the cations. The mean bond length averages each kind of bond's median. The formation energy is from the elements' crystals and molecules, whose runs had their own cutoff and k-meshes, with no correction. The electrons' responses are plain r²SCAN's. The spectrum is of independent electrons on a finer mesh, with the empty bands raised by HSE06's shift. Tauc's line is fitted where α is 30,000 to 200,000 per cm, and no gap is given where it ends well below the cells' lowest transitions. The index is at 633 nm, from ε∞ in a finite field, with that spectrum's dispersion.", "check_against_measurements": {"summary": "Against measurements on dense films and bulk glasses of oxides and oxynitrides, this method's mean error, and its root-mean-square error in a change, were: density 1% low and 5% (45 cases); Young's modulus 18% low and 21% (29 cases); index 1% high and 3% (34 cases); dielectric constant κ 3% low and 37% (76 cases); Tauc gap 13% low and 23% (31 cases, and 1 with no value). Over amorphous materials of all sorts, they were 1% high and 2% for 50 bond lengths, and 1% high and 13% for 53 coordination numbers. No formation energy or thermal conductivity was compared.", "properties": {"density": {"bar": "met", "least_change_taken_as_resolved": "12%"}, "Young's modulus": {"bar": "missed, with an error in a change of 21% (23% among films), against a bar of 11% and 64% for predicting no change", "least_change_taken_as_resolved": "26%"}, "refractive index": {"bar": "missed, with an error in a change of 4.1% among films, against a bar of 3.5% and 19% for predicting no change", "least_change_taken_as_resolved": "7%"}, "dielectric constant κ": {"bar": "missed, with an error in a change of 37% (45% among films), against a bar of 15% and 90% for predicting no change", "least_change_taken_as_resolved": "57%"}, "Tauc gap": {"bar": "missed, with an error in a change of 23%, against a bar of 9% and 39% for predicting no change", "least_change_taken_as_resolved": "26%"}, "mean bond length": {"bar": "missed, with an error in a change of 2.7% among films, against a bar of 2% and 22% for predicting no change", "least_change_taken_as_resolved": "4%"}, "mean coordination number": {"bar": "missed, with an error in a change of 13% (15% among films), against a bar of 10% and 69% for predicting no change", "least_change_taken_as_resolved": "17%"}}}, "atoms_in_the_cell": {"Al": 21, "Hf": 10, "La": 7, "O": 62}, "density_g_per_cm3": 5.734, "youngs_modulus_gpa": 118.429, "mean_coordination": 5.421, "mean_bond_length_angstrom": 2.069, "formation_energy_ev_per_atom": -3.48, "static_dielectric_constant": 14.376, "refractive_index": 1.873, "tauc_gap_ev": 5.94, "bulk_modulus_gpa": 79.22, "shear_modulus_gpa": 47.339, "electronic_dielectric_constant": 3.432, "hse06_gap_between_levels_at_gamma_ev": 5.525, "failures": [], "structure_from_the_learned_potential": {"cubic_cell_side_angstrom": 10.78, "positions_angstrom": {"Al": [[7.5, 5.475, 8.254], [8.021, 1.463, 1.198], [10.225, 8.101, 5.985], [5.339, 4.354, 3.922], [2.462, 7.93, 4.429], [7.16, 8.307, 7.547], [5.268, 4.37, 9.873], [4.854, 7.072, 2.566], [4.435, 9.784, 4.448], [6.372, 0.532, 6.781], [7.354, 9.323, 4.513], [1.832, 6.55, 6.938], [1.98, 1.223, 7.315], [3.557, 2.048, 0.535], [0.843, 5.619, 4.143], [1.582, 6.219, 0.835], [3.811, 9.913, 7.062], [7.457, 3.044, 7.442], [5.491, 1.241, 9.862], [2.411, 8.986, 1.415], [2.766, 4.442, 2.35]], "Hf": [[9.345, 0.114, 7.014], [1.827, 4.142, 9.507], [7.567, 1.999, 4.213], [10.605, 2.797, 3.431], [5.578, 10.322, 1.687], [2.897, 1.763, 3.852], [8.12, 9.792, 10.104], [7.542, 6.997, 0.53], [4.974, 7.067, 6.152], [9.547, 4.286, 0.211]], "La": [[4.28, 3.302, 6.798], [10.387, 7.447, 9.14], [10.402, 9.983, 2.829], [0.359, 0.857, 10.137], [4.394, 7.434, 9.558], [8.385, 6.146, 3.804], [10.473, 3.461, 6.972]], "O": [[3.807, 0.062, 3.166], [9.201, 8.252, 0.219], [10.157, 9.796, 5.543], [10.742, 3.453, 1.581], [8.839, 5.765, 1.539], [5.841, 5.887, 10.566], [8.579, 1.828, 7.863], [2.78, 1.475, 5.809], [4.183, 8.445, 1.526], [3.071, 9.147, 5.59], [2.185, 2.306, 10.333], [5.011, 2.798, 10.576], [4.976, 8.785, 7.752], [6.553, 2.299, 6.134], [8.131, 2.979, 0.365], [6.667, 1.115, 2.427], [4.978, 10.668, 5.908], [7.16, 8.129, 9.373], [7.428, 10.142, 7.759], [9.248, 0.209, 0.677], [6.788, 9.001, 0.871], [6.881, 0.591, 10.657], [6.55, 6.795, 2.38], [2.145, 2.939, 7.783], [4.316, 5.32, 2.788], [3.459, 6.797, 7.44], [1.739, 8.661, 3.042], [5.418, 1.269, 8.154], [2.137, 6.339, 5.194], [9.347, 2.221, 5.168], [9.013, 1.676, 2.756], [9.779, 9.965, 8.836], [1.339, 10.294, 0.967], [6.317, 6.593, 7.632], [1.812, 3.782, 3.824], [1.564, 5.951, 2.551], [6.424, 3.995, 8.545], [10.238, 4.563, 4.433], [3.807, 4.723, 8.963], [0.96, 1.16, 3.535], [7.039, 3.905, 3.739], [2.714, 10.678, 8.141], [5.934, 9.559, 3.54], [0.8, 7.925, 7.111], [2.077, 7.739, 0.149], [7.603, 0.123, 5.338], [10.544, 7.054, 4.607], [8.591, 8.631, 3.548], [8.882, 7.724, 7.127], [1.023, 5.342, 7.869], [8.514, 5.771, 9.659], [2.723, 4.886, 0.57], [3.32, 2.734, 2.071], [0.266, 1.116, 7.422], [4.263, 7.709, 4.139], [6.664, 8.214, 5.718], [4.311, 0.444, 0.259], [8.361, 4.525, 7.043], [4.486, 2.935, 4.447], [0.43, 5.624, 10.475], [5.249, 5.261, 5.456], [10.634, 3.311, 9.445]]}}, "structure_relaxed_by_dft": {"cubic_cell_side_angstrom": 10.772, "positions_angstrom": {"Al": [[7.476, 5.47, 8.269], [8.01, 1.467, 1.208], [10.219, 8.11, 5.968], [5.339, 4.353, 3.92], [2.464, 7.919, 4.414], [7.131, 8.304, 7.543], [5.247, 4.364, 9.879], [4.852, 7.058, 2.553], [4.442, 9.777, 4.44], [6.373, 0.538, 6.779], [7.351, 9.316, 4.512], [1.835, 6.55, 6.933], [1.974, 1.218, 7.306], [3.534, 2.028, 0.531], [0.857, 5.6, 4.142], [1.581, 6.216, 0.83], [3.814, 9.905, 7.053], [7.434, 3.037, 7.456], [5.483, 1.244, 9.859], [2.416, 8.98, 1.393], [2.76, 4.432, 2.346]], "Hf": [[9.333, 0.1, 7.01], [1.829, 4.146, 9.49], [7.566, 2.002, 4.219], [10.599, 2.792, 3.427], [5.575, 10.322, 1.69], [2.897, 1.747, 3.844], [8.1, 9.785, 10.103], [7.542, 6.992, 0.547], [4.962, 7.07, 6.139], [9.54, 4.292, 0.214]], "La": [[4.272, 3.287, 6.784], [10.373, 7.447, 9.129], [10.405, 9.971, 2.827], [0.337, 0.879, 10.13], [4.411, 7.441, 9.55], [8.387, 6.131, 3.815], [10.447, 3.453, 6.984]], "O": [[3.815, 0.055, 3.147], [9.194, 8.246, 0.22], [10.161, 9.805, 5.527], [10.743, 3.448, 1.569], [8.851, 5.769, 1.55], [5.836, 5.881, 10.563], [8.56, 1.811, 7.838], [2.784, 1.458, 5.802], [4.185, 8.426, 1.506], [3.081, 9.128, 5.582], [2.184, 2.304, 10.299], [4.987, 2.792, 10.577], [4.999, 8.784, 7.741], [6.552, 2.303, 6.126], [8.118, 2.98, 0.366], [6.662, 1.121, 2.44], [4.984, 10.657, 5.901], [7.152, 8.111, 9.37], [7.412, 10.133, 7.764], [9.221, 0.203, 0.686], [6.782, 8.99, 0.872], [6.863, 0.591, 10.67], [6.551, 6.787, 2.39], [2.13, 2.938, 7.758], [4.315, 5.307, 2.779], [3.454, 6.821, 7.443], [1.75, 8.652, 3.022], [5.426, 1.286, 8.147], [2.151, 6.328, 5.191], [9.355, 2.221, 5.156], [9.008, 1.68, 2.754], [9.768, 9.957, 8.846], [1.354, 10.298, 0.949], [6.306, 6.583, 7.618], [1.81, 3.785, 3.834], [1.563, 5.939, 2.545], [6.405, 3.993, 8.552], [10.229, 4.561, 4.427], [3.796, 4.718, 8.952], [0.964, 1.157, 3.531], [7.043, 3.913, 3.747], [2.719, 10.669, 8.134], [5.938, 9.547, 3.531], [0.797, 7.922, 7.099], [2.079, 7.731, 0.127], [7.605, 0.124, 5.342], [10.561, 7.052, 4.604], [8.601, 8.624, 3.563], [8.869, 7.756, 7.109], [1.025, 5.34, 7.862], [8.503, 5.763, 9.665], [2.712, 4.875, 0.564], [3.281, 2.719, 2.062], [0.26, 1.107, 7.435], [4.268, 7.7, 4.125], [6.652, 8.207, 5.707], [4.3, 0.431, 0.253], [8.348, 4.519, 7.067], [4.49, 2.922, 4.424], [0.425, 5.624, 10.465], [5.234, 5.258, 5.449], [10.614, 3.315, 9.44]]}}, "run_times": ["melt and quench on the learned potential PET-MAD-S 1.6 (with VASP's single points, to correct its pressure), 6 runs (97 to 100 atoms): 6,725 to 9,910 s each on 4 vCPUs (AMD EPYC).", "r²SCAN+rVV10 relaxation in VASP, 6 runs (97 to 100 atoms): 473 to 850 s each on 16 vCPUs (AMD EPYC, Intel Xeon).", "r²SCAN response to a field in VASP, 4 runs (97 to 100 atoms): 1,318 to 2,296 s each on 16 vCPUs (AMD EPYC, Intel Xeon).", "r²SCAN+rVV10 force constants in VASP, 4 runs (97 to 100 atoms): 738 to 1,584 s each on 16 vCPUs (AMD EPYC).", "r²SCAN+rVV10 elastic constants in VASP, 6 runs (97 to 100 atoms): 1,254 to 2,341 s each on 16 vCPUs (AMD EPYC, Intel Xeon).", "HSE06 levels in VASP, 4 runs (97 to 100 atoms): 268 to 291 s each on 16 vCPUs (AMD EPYC, Intel Xeon).", "r²SCAN optical spectrum in VASP, 4 runs (97 to 100 atoms): 588 to 1,037 s each on 16 vCPUs (AMD EPYC)."]}